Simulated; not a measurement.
{"material": "ZnO with Na on 16.7% of the cation sites and Al on 16.7% of the cation sites, stress-free", "series": ["ZnO with 8 Na on cation sites and 8 X on cation sites, in a cell of 48 formula units, stress-free: the element X changes", "ZnO with n Na on cation sites and n Al on cation sites, in a cell of 48 formula units, stress-free: the number n changes"], "method": "Plane-wave PAW DFT in our DFT code, with static nuclei, in a neutral periodic cell of 48 formula units, Zn32Na8Al8O48. Structures were searched with the learned potential PET-MAD, which also proposed the steps, and relaxed on r²SCAN+rVV10's forces at the k-point (¼, ¼, ¼). Values in r²SCAN, PBEsol and LDA are each relaxed again in that functional, on its own lattice, and HSE06's are single points on the r²SCAN+rVV10 structures. Energies, gaps and charges are taken on four k-points that include Γ, after a search for lower electronic states, which also tries spin in the main method, and in the others if the gap is narrow. A gap is between the last filled and the first empty level there, a defect's included. The smooth cutoff is centred at 570 eV, or 510 eV in HSE06. The cell's size and c/a are free, and it keeps its hexagonal shape. The cations are in one fixed quasi-random arrangement. Coordinations are Hoppe's effective ones, with their weighted bond lengths. The dopants' and vacancies' sites aren't searched again in the reversed state, so it can differ in energy. Uniform reversal is a climbing elastic band on which the columns of atoms along c are held in step. The atoms are otherwise free. A barrier is its top over the starting state. That top wasn't tested for a second unstable direction, so a lower way may lie beside it. The polarisation is half the charge that a reversal moves along c, by Berry phases. Those phases, and the images' and the reversed state's energies, are at (¼, ¼, ¼). The steepest slope is the field along c at which the band's own path would run downhill throughout. Nothing is relaxed in a field, so it only estimates the intrinsic coercive field. Real films switch by nuclei and moving walls, at lower fields. The free path holds no atoms, and its barrier depends on the cell's size. It was searched with PET-MAD, on which its way between the saddles rests. The other methods have only the saddle that is highest in the main one.", "known_errors": ["The checks against measurements give mean differences, for r²SCAN+rVV10 unless another method is named. Our marks were set beforehand. A value's is in brackets, and changes between compositions or stresses have to be within 50% of their size, with 80% going the right way.", "The polarisation, against the remanent one of AlScN, AlBN, AlYN, AlGdN, GaScN and ZnMgO films: 7% off on 15 values (mark 10%); the changes are 37% off; 6 of 6 go the right way. This met our marks.", "The steepest slope of a uniform reversal's energy against its polarisation, in stress-free cells, against alloy films' coercive fields: 4.0 times as large on 9 values (mark 50%). This missed our marks. In clamped AlScN it's 6 times. Films switch by nuclei and moving walls.", "That slope's relative changes, against those of coercive fields: the changes are 39% off; 12 of 14 go the right way. This met our marks.", "Barriers have no measured values. Other dopants weren't checked, nor the effects of vacancies.", "VASP's r²SCAN+rVV10 differs by 1% on 6 barriers (of 228 meV per formula unit on average).", "In undoped crystals, on 24 barriers (of 409 meV per formula unit on average), the differences from the RPA are 3% for r²SCAN+rVV10, 4% for r²SCAN, 8% for PBEsol, 4% for LDA and 2% for HSE06.", "The free path is searched twice, the second time harder, and the lower sound one is kept. ", "Our DFT code warns that the Berry phases' mesh is coarse, but 2×2×4 k-points changed 7 polarisations by 0.2% at most.", "Another quasi-random arrangement of the dopants changed 12 uniform barriers by 4% on average, and 19 meV per formula unit at most."], "starting_state": {"r²SCAN+rVV10": {"a_A": 3.255, "c_A": 5.173, "c_over_a": 1.589, "mean_u": 0.383, "least_and_most_buckling_of_a_column_A": [0.34, 0.8], "volume_per_cation_site_A3": 23.73, "by_element": {"Zn": {"coordination": 3.8, "bond_A": 1.959, "bader_charge_e": 1.28}, "Na": {"coordination": 4.0, "bond_A": 2.192, "bader_charge_e": 0.85}, "Al": {"coordination": 3.9, "bond_A": 1.785, "bader_charge_e": 2.56}, "O": {"coordination": 3.4, "bond_A": 1.919, "bader_charge_e": -1.42}}}, "gap_eV": {"r²SCAN+rVV10": 1.07, "HSE06": 2.25}}, "uniform_reversal": {"by the layered hexagonal structure": {"motion": "Each buckled layer flattens, and buckles the other way.", "barrier_meV_per_formula_unit": {"r²SCAN+rVV10": 66.5, "r²SCAN": 78.0, "PBEsol": 73.6, "LDA": 64.0, "HSE06": 89.5}, "polarisation_uC_per_cm2": {"r²SCAN+rVV10": 82.6, "r²SCAN": 82.2, "PBEsol": 82.7, "LDA": 85.1}, "steepest_slope_as_a_field_there_and_back_MV_per_cm": {"r²SCAN+rVV10": [15.0, 15.8], "r²SCAN": [17.2, 18.0], "PBEsol": [16.3, 17.0], "LDA": [15.1, 15.8]}, "reversed_state's_energy_meV_per_formula_unit": {"r²SCAN+rVV10": -4.0, "r²SCAN": -3.8, "PBEsol": -3.9, "LDA": -4.3}, "r²SCAN+rVV10": {"anions'_mean_travel_against_the_cations_A": 1.209, "effective_charge_of_an_anion_over_that_travel_e": -2.02, "images": {"charge_switched_uC_per_cm2": [0.0, 4.5, 11.5, 22.1, 37.6, 57.6, 81.6, 102.2, 124.0, 140.9, 152.8, 160.6, 165.2], "energy_meV_per_formula_unit": [0.0, 5.3, 20.4, 42.0, 60.1, 66.6, 64.4, 64.8, 59.7, 42.9, 20.3, 2.2, -4.0], "largest_force_left_eV_per_A": 0.03}}, "top": {"r²SCAN+rVV10": {"a_A": 3.423, "c_A": 4.445, "c_over_a": 1.299, "mean_u": 0.4666, "least_and_most_buckling_of_a_column_A": [0.08, 0.19], "volume_per_cation_site_A3": 22.55, "by_element": {"Zn": {"coordination": 4.1, "bond_A": 2.0, "bader_charge_e": 1.3}, "Na": {"coordination": 4.7, "bond_A": 2.2, "bader_charge_e": 0.85}, "Al": {"coordination": 4.3, "bond_A": 1.84, "bader_charge_e": 2.57}, "O": {"coordination": 3.8, "bond_A": 1.97, "bader_charge_e": -1.43}}}, "gap_eV": {"r²SCAN+rVV10": 1.43, "HSE06": 2.65}}}}, "lowest_free_path_found": {"search": "PET-MAD relaxed 10 paths, towards 1 reversed state. The one that was kept, by its r²SCAN+rVV10 top, began as the route by the layered hexagonal structure, taken by single columns. It has 15 high summits in PET-MAD, of which r²SCAN+rVV10 refined 2.", "barrier_meV_per_formula_unit": {"r²SCAN+rVV10": 42.0, "r²SCAN": 41.4, "PBEsol": 38.6, "LDA": 39.9, "HSE06": 40.6}, "r²SCAN+rVV10": {"barrier_eV_per_cell": 2.02, "barrier_over_the_lowest_uniform_one": 0.63, "columns_at_the_top": {"under a fifth of the way": 23, "on their way": 1, "over four fifths of the way": 0}}, "top": {"r²SCAN+rVV10": {"a_A": 3.271, "c_A": 5.141, "c_over_a": 1.572, "mean_u": 0.3968, "least_and_most_buckling_of_a_column_A": [-0.45, 0.75], "volume_per_cation_site_A3": 23.82, "by_element": {"Zn": {"coordination": 3.8, "bond_A": 1.958, "bader_charge_e": 1.28}, "Na": {"coordination": 3.9, "bond_A": 2.185, "bader_charge_e": 0.85}, "Al": {"coordination": 3.8, "bond_A": 1.784, "bader_charge_e": 2.56}, "O": {"coordination": 3.4, "bond_A": 1.921, "bader_charge_e": -1.42}}}, "gap_eV": {"r²SCAN+rVV10": 1.08, "HSE06": 2.26}}}, "changes": {"from": "ZnO, stress-free", "the barrier to uniform reversal by the layered hexagonal structure, in meV per formula unit": {"r²SCAN+rVV10": -41.1, "r²SCAN": -40.8, "PBEsol": -48.1, "LDA": -60.4, "HSE06": -41.7, "methods_agree_on_the_sign": "yes"}, "the barrier on the lowest free path found, in meV per formula unit": {"r²SCAN+rVV10": -24.9, "r²SCAN": -20.5, "PBEsol": -21.2, "LDA": -27.3, "HSE06": -15.1, "methods_agree_on_the_sign": "yes"}, "the polarisation that reverses by the layered hexagonal structure, in μC/cm²": {"r²SCAN+rVV10": -2.8, "r²SCAN": -2.7, "PBEsol": -2.9, "LDA": -3.2, "methods_agree_on_the_sign": "yes"}}, "r²SCAN+rVV10_structure_at_the_top_by_the_layered_hexagonal_structure": {"cell_A": [[10.268, 0.0, 0.0], [0.0, 11.856, 0.0], [0.0, 0.0, 8.891]], "fractional_positions": {"Zn": "0.0066 0.9950 0.9865; 0.1689 0.2473 0.9819; 0.0011 0.1590 0.2299; 0.9968 0.9895 0.4698; 0.1654 0.2507 0.4727; 0.9997 0.1588 0.7249; 0.1679 0.4117 0.7293; 0.9964 0.6688 0.2304; 0.1740 0.9105 0.2286; 0.0032 0.4968 0.4903; 0.9887 0.6632 0.7306; 0.1663 0.9169 0.7306; 0.3374 0.1685 0.2291; 0.4982 0.4186 0.2346; 0.4963 0.2606 0.5102; 0.3259 0.4985 0.9789; 0.4981 0.7439 0.9806; 0.5004 0.9344 0.2103; 0.5314 0.7580 0.4782; 0.5052 0.9177 0.7455; 0.8391 0.2452 0.9798; 0.6603 0.1812 0.2285; 0.6661 0.0057 0.4710; 0.8355 0.2469 0.4759; 0.6670 0.1675 0.7316; 0.8355 0.4068 0.7298; 0.6645 0.4884 0.9673; 0.8243 0.9187 0.2098; 0.6672 0.4991 0.4938; 0.8288 0.7539 0.4775; 0.6806 0.6690 0.7534; 0.8296 0.9221 0.7465", "Na": "0.1611 0.4145 0.2211; 0.3256 0.0046 0.9724; 0.3329 0.9994 0.4757; 0.3284 0.1591 0.7204; 0.4969 0.4352 0.7251; 0.3508 0.6760 0.7239; 0.6627 0.0177 0.9817; 0.8420 0.7488 0.9793", "Al": "0.0012 0.4987 0.9759; 0.1690 0.7381 0.9612; 0.1597 0.7403 0.5044; 0.4970 0.2636 0.9580; 0.3324 0.6631 0.2377; 0.3212 0.5016 0.4800; 0.8347 0.4204 0.2250; 0.6677 0.6549 0.2164", "O": "0.0041 0.9921 0.2195; 0.1621 0.2366 0.2108; 0.9970 0.1614 0.4594; 0.1688 0.4260 0.4617; 0.0009 0.9947 0.7031; 0.1463 0.2557 0.7072; 0.0012 0.1621 0.9623; 0.1541 0.4253 0.9653; 0.9753 0.5052 0.1876; 0.1776 0.7333 0.2027; 0.0124 0.6636 0.4657; 0.1505 0.8818 0.4588; 0.9931 0.4983 0.7399; 0.1555 0.7431 0.7200; 0.0283 0.6491 0.9648; 0.1504 0.8842 0.9666; 0.3259 0.0028 0.2140; 0.5001 0.2619 0.1845; 0.3389 0.1907 0.4537; 0.4864 0.4358 0.4623; 0.3352 0.9737 0.7155; 0.5115 0.2566 0.7408; 0.3446 0.1945 0.9665; 0.4910 0.4198 0.9709; 0.3385 0.5143 0.2366; 0.4977 0.7103 0.2287; 0.3035 0.6603 0.4501; 0.5158 0.9090 0.4318; 0.3118 0.5045 0.6833; 0.5329 0.7551 0.7061; 0.3228 0.6655 0.9802; 0.5037 0.8993 0.9882; 0.6717 0.0191 0.2227; 0.8376 0.2693 0.2137; 0.6609 0.1841 0.4615; 0.8388 0.4222 0.4402; 0.6672 0.0045 0.6987; 0.8356 0.2486 0.7099; 0.6596 0.2029 0.9661; 0.8461 0.4211 0.9788; 0.6816 0.4966 0.2104; 0.8208 0.7369 0.2175; 0.6754 0.6554 0.4302; 0.8295 0.9138 0.4480; 0.6908 0.5085 0.7189; 0.8365 0.7527 0.7027; 0.6560 0.6521 0.9973; 0.8414 0.9260 0.9701"}}, "run_times": ["one route's r²SCAN+rVV10 relaxations and elastic bands in our DFT code, with starts and steps from PET-MAD (96 atoms): 2,668 s on 8 vCPUs (Intel Xeon).", "a search for paths with PET-MAD, and its r²SCAN+rVV10 saddles in our DFT code, 2 runs (96 atoms): 3,864 to 7,741 s each on 16 vCPUs (Intel Xeon).", "r²SCAN+rVV10 single points in our DFT code, with a search for lower electronic states and Bader charges (96 atoms): 490 s on 8 vCPUs (AMD EPYC 9755).", "the phases, bands and saddle relaxed again in r²SCAN, in our DFT code, with steps from PET-MAD (96 atoms): 514 s on 8 vCPUs (AMD EPYC).", "r²SCAN single points in our DFT code, with a search for lower electronic states (96 atoms): 149 s on 8 vCPUs (AMD EPYC).", "the phases, bands and saddle relaxed again in PBEsol, in our DFT code, with steps from PET-MAD (96 atoms): 403 s on 8 vCPUs (AMD EPYC).", "PBEsol single points in our DFT code, with a search for lower electronic states (96 atoms): 245 s on 8 vCPUs (AMD EPYC 9755).", "the phases, bands and saddle relaxed again in LDA, in our DFT code, with steps from PET-MAD (96 atoms): 579 s on 8 vCPUs (AMD EPYC).", "LDA single points in our DFT code, with a search for lower electronic states (96 atoms): 273 s on 8 vCPUs (AMD EPYC).", "HSE06 single points in our DFT code, with a search for lower electronic states (96 atoms): 40 s on one H100.", "r²SCAN+rVV10 single points in our DFT code, with a search for lower electronic states and Berry phases (96 atoms): 551 s on 8 vCPUs (Intel Xeon).", "r²SCAN single points in our DFT code, with a search for lower electronic states and Berry phases (96 atoms): 292 s on 8 vCPUs (AMD EPYC).", "PBEsol single points in our DFT code, with a search for lower electronic states and Berry phases (96 atoms): 463 s on 8 vCPUs (Intel Xeon).", "LDA single points in our DFT code, with a search for lower electronic states and Berry phases (96 atoms): 116 s on 8 vCPUs (AMD EPYC 9755)."]}